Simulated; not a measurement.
{"film": "TiSi", "face": "TiSi(210)", "precursor": "Ti(N(CH3)2)3Cp", "co_reactants": ["SiH3N(CH3)2"], "abbreviations": {"CpH": "cyclopentadiene, C5H6", "Cp": "cyclopentadienyl, C5H5"}, "about": "A calculated cycle of thermal atomic layer deposition (ALD), in growth on one face of the film itself, so it says nothing of nucleation on another material. Its values are calculated, and use a measurement only where they say so. The precursor and the process may never have been tried, and volatility wasn't calculated. * marks an adsorbed species, (g) a gas and (s) a solid. Formulas show which atoms are joined, and no multiple bonds.", "caveat": "In rev-vdW-DF2's tests of this slab with Cl, CO and an adatom, a finer k-mesh than the energies' moved an energy of adsorption by up to 0.005 eV (0.3%), a wider cell (where the site was the same) by 0.006 eV (0.4%), and more held layers by 0.03 eV (1.6%), where the percentages are of those energies' mean size.", "series": ["Thermal ALD on TiSi(210) with SiH3N(CH3)2, in which the metal's precursor changes", "Thermal ALD on TiSi(210) from Ti(N(CH3)2)3Cp, in which the co-reactant changes", "Thermal ALD from Ti(N(CH3)2)3Cp and SiH3N(CH3)2, in which the film or its face changes"], "conditions": "Ti(N(CH3)2)3Cp at 10 Pa for 2 s, then SiH3N(CH3)2 at 100 Pa for 10 s, each followed by 5 s in vacuum.", "method": {"slab": "The slab was cut from the crystal at rev-vdW-DF2's lattice (a = 6.520, b = 3.632, c = 4.994 Å), and is 8.2 Å thick, with its lowest 56% of atoms held and Si outermost. In rev-vdW-DF2 it had the lowest surface energy of 38 endings of 9 low-index faces that aren't polar, each in its smallest cell, at chemical potentials midway between those of the film's equilibria with its two neighbouring solids.", "dft": "Plane-wave PAW DFT in our DFT code. Each adsorbed fragment and each step was calculated alone on a slab about 11 to 14 Å wide. Learned potentials proposed poses and paths, and rev-vdW-DF2 gave the structures and the adsorbates' harmonic vibrations. r²SCAN+rVV10, optB88-vdW and RPBE are single points on those. optB88-vdW is close kin to rev-vdW-DF2, so their agreement shows little. RPBE has no dispersion, and can leave a molecule unbound on those structures, which acts as a false barrier to its landing, so its kinetics means little for bulky precursors.", "network": "The steps were listed by rule: the loss of each ligand, the scissions of small fragments, chosen transfers of H and of ligands, and the ways to volatile products. A step outside that list may be faster. A metal complex or silane that any of our cycles doses is taken only in the pose in which it lands, even where a step makes it on the face. Some have a form that is lower by 0.2 to about 2 eV, so such a step can be far too slow. A larger ligand breaks down only by the one or two routes that a rough search with the learned potential PET-MAD found easiest, and takes H in one order. That choice matters: for one Ru precursor, adding other cycles' carbon fragments cut the growth 7 to 600 times, and the precursor's own deposition thousands of times.", "rates": "Harmonic transition-state theory, on the adsorbates' own modes less a saddle's lowest, with those under 50 cm⁻¹ raised to that, and ideal gases with their full entropy. There's no tunnelling, and equivalent paths count once. Diffusion and a molecule's landing in its adsorbed state are assumed to have no barrier. An atom joins or leaves a solid, with no barrier, as a bare adatom. On a flat face a lone one usually lies well above the solid, so the last ligand may leave more easily at a real step or island. A metal atom can also do so with one of the face's O, as at a kink, and in a further run with one halogen. Either can give etching, which may or may not be real. Where DFT's layers of a compound film's own elements, or of Al or Zn, gather into islands, atoms also pass straight between those and the solids, which can speed etching as well as growth, though a step's values are a lone adatom's. Other atoms first have to leave theirs.", "simulation": "Our own mean-field rate equations, with 15 sites a nm² and nothing fitted to measurements, ran from the clean face for up to 100 cycles. Residues can go on building up for thousands, so even a growth that isn't marked as still changing may later fall, or stop. By-products never return, one with a metal, Si or B but no C or H leaves no faster than its vapour pressure in that functional allows (where it isn't also a reactant, and the calculated solids and 100 Pa of O2 can make it up; RPBE's is often many powers of ten above the others', and can give false etching), and the face keeps its structure. In a cycle, residues stay on top and block the face, and a solid that their chemical potentials favour is only noted. The precursor was also run by itself, on the steps that all its cycles on this face share, and once more with its metal's carbides, nitrides, oxides and phosphides free to grow and one atomic layer of the film within reach. Any carbon of its own can also become graphite, with no barrier, in a third such run, and in no other. In those three its own O, and its N except on a nitride, are crowded as its other fragments are. No other solid has a surface of its own, so the model can miss the growth of an oxide that ends a real window. The cycles ended sooner only where they repeated exactly, or were very slow to integrate. Any others are marked as still changing if their deposit varied by over 5% plus 0.005 atoms a nm² in the last 30, unless they swing. A swing's mean can depend on the time steps. The metal and each calculated compound of the film's two elements can grow, with no barrier to nucleation or to mixing, though a bare metal atom reaches a compound only through its pure solid, and one atomic layer of the earlier film can react in each cycle, or in the whole of a reactant's run by itself. Many windows rest on that depth. Si or B that nothing takes up stays adsorbed, so its dose limits itself by assumption. Bare foreign adatoms that are under 1e-20 a site name no solid, unless the face also holds islands of them, or bare carbon chains.", "crowding": "A fragment's binding weakens as in DFT's layers of it, or of one with the same two or more atoms other than H, and steeply beyond the densest, which a small cell can make too sharp for a large ligand. Any other, and NH3, is raised by the layer's spreading pressure times its van der Waals footprint, and if it's volatile by at most its binding. Any attraction in DFT's layers is left out, unless single atoms gather into islands. A gas with a calculated vapour pressure counts as volatile above 1e-4 Pa, a sharp switch that can itself start or stop the growth. Only this cycle's own layers lend their curves, so another cycle on this face may crowd the same fragment differently. A molecule that may lie on top of the layer takes almost no room, so one that evaporates slowly can pile up past a layer. A metal complex's saddle is raised as its reactants are, and any other by the mean of its two sides. There are no hydrogen bonds between unlike species, so NH3 and H2O are hindered too much. In 5678 of our rev-vdW-DF2 calculations of a fragment or a saddle in a layer of another, made after this rule was chosen, the mean rise was 0.52 eV, and 0.80 eV by this rule, whose mean error was 0.50 eV (77% of the rises' mean size). 40% of those layers were of O, CO, Cl or F, and 75% on pure metals. A full layer can jam, since a step's products need their whole size in it, which can give a false lack of growth. Growth can be very sensitive to those sizes: making one residue 7% smaller cut one cycle's a hundredfold, and giving fragments that differ only in H their own sizes, in place of one, moved some onsets by over 200 K, in several functionals alike. The model also assumes that H crowds only H, that bare metal atoms crowd only each other, that a co-reactant's own O, N, halogen, Si, B, Al or Zn species crowd only each other (but for O beside a halide or oxide precursor), and that all the rest crowd each other. In DFT's layers those groups do crowd each other. The assumption stands in for a real layer's defects and for reactions on top of it, so the groups' amounts can add up to more than a real face holds. One further run has a single group. Where a layer was calculated in two cells, and its lone fragment binds more strongly in the wider one than in the narrower, that gain is left out, as is any smaller repulsion."}, "checks_against_measurements": ["This model missed our pass mark against published processes (70% of each outcome right, and temperatures within 50 K, better than guessing their median and 75% in order). So did an earlier version, whose cases guided its changes. It ran at its own doses, on flat faces, and is fitted to no case, but wasn't built blind to any. Growth counted, self-limited or not, at any temperature that the paper tried, unless one foreign solid stayed favoured. The figures are rev-vdW-DF2's. Its new cases are too few for a pass. Of 6 processes that grew the metal, it grew it in 3, but all of those are just old cases with one more dose. In 6 that grew an oxide or a nitride, it grew no metal, but nothing else either. For 7 precursors, its temperatures of decomposition were a mean 219 K from the published ones (42% of the absolute temperature; +162 K with its sign), or 120 K (23%; +40 K) if their carbon can become graphite, against 85 K for guessing their median. Many of the published ones are only upper bounds, and one is disputed. On the old cases, which are no test of the changes, it grew the metal in 19 of the 24 that did (RPBE in 4, and rev-vdW-DF2 in 2 if every adsorbate crowds every other), and wrongly in 3 of the 11 that didn't. It was off by 78 K (16%; +58 K) in 18 lowest reported temperatures of growth, against 47 K for guessing, and by 267 K (50%; +255 K) in 8 of decomposition, or 126 K (24%; +37 K) with graphite, against 86 K. Temperatures outside 50 to 650 °C count as those ends, and without graphite 9 of the 15 precursors didn't decompose below 650 °C. Most of the processes that grew the metal burn the ligands of Ru, Rh or Ir, and none confirms the model's growth from a chloride, or of a silicide or an aluminide.", "The model also missed our pass mark on published processes for Co, Cu, Ni, Pt, W and four nitrides, with no silicide or aluminide among them. They were listed beforehand, but the model was then changed after runs on closely related cycles, and a few weren't calculated. In rev-vdW-DF2 it grew the metal in 13 of 15 that did (7 if every adsorbate crowds every other, and 4 in RPBE), though two of those were only a Cu precursor's own decomposition. The count stayed at 13 until more of nitrogen's steps were added, which made it 14, but that came after these results had been seen, so the gain is no test. It grew the metal in just 2 of 12 more that had been set aside as poorer tests. It grew a conducting nitride in 2 of 10 that did, and only from 450 °C. Of 28 that gave an oxide, another nitride or nothing, it wrongly grew the conductor in 11 (4 with that crowding), and nothing in 14. With O₂ or O₃ as the only co-reactant, all 12 processes of Co, Cu, Ni and W really gave oxides, but it gave the metal in 7. It was off by a mean 122 K (23% of the absolute temperature; +89 K with its sign) in 11 lowest reported temperatures of growth, most of all on the nitrides, against 79 K for guessing their median. In 11 temperatures of decomposition, many only bounds and none on Cu or Ni, it was off by 264 K (51%; +264 K), or 135 K (26%; +84 K) with graphite, against 66 K. Those figures count as 650 °C the 2 that didn't grow below that, and the 7 that didn't decompose (1 with graphite).", "Against the tabulated enthalpies of 26 whole reactions of 12 precursors (halides, carbonyls and RuO₄), for each molecule of precursor, the mean absolute error was 1.57 eV (47% of the mean size) in rev-vdW-DF2, 1.59 (47%) in r²SCAN+rVV10, 1.94 (57%) in optB88-vdW and 1.76 (52%) in RPBE. Every one was too far uphill in every method, so the methods' spread doesn't show this error. VASP repeated three of them in all but RPBE, and was a further 0.05 to 0.36 eV uphill (2% to 13% of the error). In rev-vdW-DF2, 93 differences between them of over 0.3 eV (5.1 on average) were 15% off, and 95% had the right sign. So rev-vdW-DF2 missed our pass mark (0.5 eV and 15%). For 3 that burn two precursors' ligands, the mean absolute error was 5.53 eV (8.9% of the mean size) in rev-vdW-DF2, 4.46 (7.1%) in r²SCAN+rVV10, 5.67 (9.1%) in optB88-vdW and 4.88 (7.8%) in RPBE. So rev-vdW-DF2 missed our pass mark (the same).", "Against 15 barriers of small molecules on Ru, Rh, Ir and NiAl, derived from measurements (three are those of functionals that match molecular beams, one of them RPBE), the mean absolute error was 0.41 eV (46% of the mean size) in rev-vdW-DF2, 0.50 (55%) in r²SCAN+rVV10, 0.35 (39%) in optB88-vdW and 0.16 (18%) in RPBE. On average rev-vdW-DF2 put the 7 from the gas 0.56 eV (77%) too low, the 5 splittings on the surface 0.29 eV (31%) too low and the 3 recombinations 0.28 eV (22%) too high. In rev-vdW-DF2, 29 differences between them of over 0.2 eV (0.87 on average) were 58% off, and 86% had the right sign. So rev-vdW-DF2 missed our pass mark (0.2 eV and 25%, with differences under 50% off and 85% right in sign). RPBE met it. Trends between faces are barely tested. No measured case had a halogen, a precursor or a large ligand, or was on Mo or a silicide.", "Against 9 binding energies of H, O and small molecules on Ru, Rh and Ir, derived from measurements, the mean absolute error was 0.33 eV (29% of the mean size) in rev-vdW-DF2, 0.49 (43%) in r²SCAN+rVV10, 0.33 (29%) in optB88-vdW and 0.29 (25%) in RPBE. In rev-vdW-DF2, all of them were too strong. RPBE's error is mostly that of NH₃ and two alkanes, which it binds too weakly or not at all. In rev-vdW-DF2, 7 differences between them of over 0.2 eV (0.61 on average) were 25% off, and 100% had the right sign. So rev-vdW-DF2 missed our pass mark (0.2 eV and 25%, with differences under 50% off and 85% right in sign). Trends between faces are barely tested. No measured case had a halogen, a precursor or a large ligand, or was on Mo or a compound."], "this_network": {"fragments": 87, "steps": {"with a saddle": 126, "with an estimated top": 5}, "layers": 18}, "how_steps_are_given": "Each functional's list is the reaction energy and the barrier (electronic, in eV), and log10 of the rate constant per second at 200, 300 and 400 °C. All are for the bare face, and count from reactants that lie apart, so crowding changes them. A rate is the constant times each reactant's coverage, and a landing's is for one site at its dose's pressure. The bonds and the prefactor are rev-vdW-DF2's, and the prefactor goes with the electronic barrier at 300 °C. The lists of fastest steps rank only scissions, chosen transfers and desorption, and not additions or most other reverse steps, which may be faster.", "cycle": {"simulation": "rev-vdW-DF2's at 400 °C", "outcome": "no growth of TiSi, with solid C favoured", "route": "A closed route for one unit of film, which doesn't run at any useful rate. It's pieced together from the commonest steps in any of that simulation's cycles, with a preference for taking up a co-reactant and for ordinary by-products.", "net": {"reaction": "Ti(N(CH3)2)3Cp(g) + SiH3N(CH3)2(g) → TiSi(s) + HN(CH3)2(g) + 3 CH3NCH2(g) + 5/2 C2H4(g)", "electronic energy, and free energy at 200, 300 and 400 °C with each gas at 1 bar, in eV": {"rev-vdW-DF2": [4.36, 0.79, 0.08, -0.62], "r²SCAN+rVV10": [4.77, 1.2, 0.5, -0.2], "optB88-vdW": [4.6, 1.03, 0.32, -0.37], "RPBE": [2.77, -0.8, -1.51, -2.21]}, "agreement": "The functionals disagree on the sign at 300 °C, where they differ by up to 2.01 eV, or 334% of its mean size.", "by_other_methods": {"about": "Enthalpy at 298 K, partly from measurement. The gases and the solid's free atoms are in each method, in Gaussians, with rev-vdW-DF2's vibrations. The atoms condense by their elements' measured enthalpies of sublimation (CRC Handbook, 2000), and a compound forms from its elements in rev-vdW-DF2. It has no spin–orbit coupling, whose lowering of a heavy atom would put deposition further downhill. No rate or simulation uses it. Against the tabulated enthalpies of 12 reductions of gaseous halides and oxides by H₂, the mean absolute error was 0.46 eV (20% of the mean size) in ωB97M-V, 0.55 (23%) in ωB97M(2) and 0.35 (15%) in CCSD(T). So ωB97M-V missed our pass mark (0.5 eV and 15%). On the 26 reactions by which the slabs' methods were checked, the mean absolute error was 0.72 eV (21% of the mean size) in ωB97M-V, 0.85 (25%) in ωB97M(2) and 0.32 (9.4%) in CCSD(T). On the 3 that burn ligands, the mean absolute error was 1.68 eV (2.7% of the mean size) in ωB97M-V, 1.68 (2.7%) in ωB97M(2) and 0.32 (2.1%) in CCSD(T) (on the 1 that gave a value). No scored case had Rh or Ir.", "enthalpy_at_25_°C_eV": {"CCSD(T)": 4.0, "ωB97M-V": 3.38, "ωB97M(2)": 3.99}}}, "doses": [{"dose": "Ti(N(CH3)2)3Cp", "sum": "Ti(N(CH3)2)3Cp(g) + 17/6 C2* + Si* → TiSi(s) + 3 CH3NCH2(g) + 8/3 CHCHCHC*", "steps": [{"step": "Ti(N(CH3)2)3Cp(g) → Ti(N(CH3)2)3(Cp)*", "rev-vdW-DF2": [-1.19, 0.0, 3.7, 3.7, 3.6], "r²SCAN+rVV10": [-1.27, 0.0, 3.7, 3.7, 3.6], "optB88-vdW": [-1.34, 0.0, 3.7, 3.7, 3.6], "RPBE": [0.47, 0.47, -8.3, -7.3, -6.5]}, {"step": "Ti(N(CH3)2)3(Cp)* → Ti(cyclo[CCHCHCHCH])(N(CH3)2)3* + H*", "rev-vdW-DF2": [-1.15, 0.47, 9.0, 9.6, 10.0], "r²SCAN+rVV10": [-1.1, 0.65, 7.0, 8.0, 8.6], "optB88-vdW": [-0.99, 0.58, 7.9, 8.7, 9.2], "RPBE": [-0.08, 1.29, 0.2, 2.3, 3.9], "bonds_at_the_saddle": "C–H 1.50 Å", "log10_prefactor": 13.7}, {"step": "Ti(cyclo[CCHCHCHCH])(N(CH3)2)3* → Ti(N(CH3)2)3* + cyclo[CCHCHCHCH]*", "rev-vdW-DF2": [-0.54, 0.95, 1.9, 3.7, 4.9], "r²SCAN+rVV10": [-0.56, 0.99, 1.5, 3.3, 4.6], "optB88-vdW": [-0.51, 0.95, 1.9, 3.7, 4.9], "RPBE": [-0.48, 0.86, 2.8, 4.4, 5.6], "bonds_at_the_saddle": "Ti–C 3.54 Å", "log10_prefactor": 12.0}, {"step": "Ti(N(CH3)2)3* → Ti(N(CH3)2)2* + N(CH3)2*", "rev-vdW-DF2": [0.4, 0.94, 4.4, 6.2, 7.4], "r²SCAN+rVV10": [0.5, 0.96, 4.3, 6.0, 7.3], "optB88-vdW": [0.51, 0.92, 4.6, 6.3, 7.5], "RPBE": [0.48, 0.66, 7.4, 8.6, 9.5], "bonds_at_the_saddle": "Ti–N 3.58 Å", "log10_prefactor": 14.5}, {"step": "Ti(N(CH3)2)2* → Ti(CH3NCH2)(N(CH3)2)* + H*", "rev-vdW-DF2": [0.11, 0.67, 7.0, 8.0, 8.8], "r²SCAN+rVV10": [0.1, 0.73, 6.3, 7.5, 8.3], "optB88-vdW": [0.11, 0.69, 6.7, 7.8, 8.6], "RPBE": [0.21, 0.76, 6.0, 7.2, 8.0], "bonds_at_the_saddle": "C–H 1.65 Å", "log10_prefactor": 13.9}, {"step": "Ti(CH3NCH2)(N(CH3)2)* → Ti(N(CH3)2)* + CH3NCH2*", "rev-vdW-DF2": [1.0, 1.34, -1.3, 1.2, 3.0], "r²SCAN+rVV10": [1.05, 1.42, -2.2, 0.4, 2.3], "optB88-vdW": [1.09, 1.32, -1.2, 1.3, 3.1], "RPBE": [1.13, 1.26, -0.5, 1.9, 3.5], "bonds_at_the_saddle": "Ti–N 3.58 Å", "log10_prefactor": 13.0}, {"step": "cyclo[CCHCHCHCH]* → CHCHCHCHC*", "rev-vdW-DF2": [0.34, 1.72, -4.0, -0.9, 1.2], "r²SCAN+rVV10": [0.31, 1.78, -4.6, -1.4, 0.8], "optB88-vdW": [0.35, 1.73, -4.1, -1.0, 1.2], "RPBE": [0.53, 1.82, -5.0, -1.8, 0.5], "bonds_at_the_saddle": "C–C 2.02 Å", "log10_prefactor": 14.2}, {"step": "CHCHCHCHC* → CHCHCHC* + CH*", "rev-vdW-DF2": [0.0, 1.21, 1.0, 3.2, 4.7], "r²SCAN+rVV10": [-0.05, 1.23, 0.8, 3.0, 4.5], "optB88-vdW": [0.01, 1.23, 0.8, 2.9, 4.5], "RPBE": [0.06, 1.28, 0.2, 2.5, 4.1], "bonds_at_the_saddle": "C–C 2.21 Å", "log10_prefactor": 13.8}, {"step": "Ti(N(CH3)2)* → Ti(CH3NCH2)* + H*", "rev-vdW-DF2": [0.21, 0.72, 5.8, 6.9, 7.6], "r²SCAN+rVV10": [0.34, 0.87, 4.3, 5.6, 6.6], "optB88-vdW": [0.29, 0.84, 4.6, 5.8, 6.8], "RPBE": [0.39, 0.89, 4.0, 5.4, 6.4], "bonds_at_the_saddle": "C–H 1.53 Å", "log10_prefactor": 13.2}, {"step": "Ti(CH3NCH2)* → Ti* + CH3NCH2*", "rev-vdW-DF2": [0.77, 1.25, 0.2, 2.4, 4.0], "r²SCAN+rVV10": [0.71, 1.2, 0.6, 2.8, 4.4], "optB88-vdW": [0.83, 1.24, 0.2, 2.5, 4.1], "RPBE": [0.93, 1.32, -0.6, 1.8, 3.5], "bonds_at_the_saddle": "Ti–N 3.20 Å", "log10_prefactor": 13.4}, {"step": "N(CH3)2* → CH3NCH2* + H*", "rev-vdW-DF2": [0.1, 0.96, 4.1, 5.6, 6.7], "r²SCAN+rVV10": [0.16, 1.05, 3.1, 4.8, 6.0], "optB88-vdW": [0.2, 1.04, 3.2, 4.9, 6.1], "RPBE": [0.38, 1.08, 2.8, 4.5, 5.8], "bonds_at_the_saddle": "C–H 1.74 Å", "log10_prefactor": 14.1}, {"step": "CH3NCH2* → CH3NCH2(g)", "times": "3", "rev-vdW-DF2": [1.72, 1.72, 0.3, 3.3, 5.5], "r²SCAN+rVV10": [1.78, 1.78, -0.3, 2.9, 5.1], "optB88-vdW": [1.66, 1.66, 1.0, 3.9, 6.0], "RPBE": [0.65, 0.65, 11.7, 12.8, 13.1], "log10_prefactor": 18.5}, {"step": "Ti* → Ti(s)", "reaction_energy_eV": {"rev-vdW-DF2": -1.12, "r²SCAN+rVV10": -0.99, "optB88-vdW": -1.12, "RPBE": -1.08}}, {"step": "Ti(s) + Si* → TiSi(s)", "reaction_energy_eV": {"rev-vdW-DF2": -1.76, "r²SCAN+rVV10": -1.96, "optB88-vdW": -1.72, "RPBE": -1.75}}, {"step": "C2* + H* → CHC*", "times": "4", "rev-vdW-DF2": [-0.46, 0.67, 6.3, 7.5, 8.4], "r²SCAN+rVV10": [-0.48, 0.72, 5.8, 7.1, 8.0], "optB88-vdW": [-0.48, 0.71, 5.9, 7.2, 8.1], "RPBE": [-0.57, 0.64, 6.6, 7.7, 8.6], "bonds_at_the_saddle": "C–H 1.52 Å", "log10_prefactor": 13.4}, {"step": "CHC* → CH* + C*", "times": "7/3", "rev-vdW-DF2": [0.58, 1.08, 2.7, 4.5, 5.9], "r²SCAN+rVV10": [0.63, 1.3, 0.2, 2.5, 4.2], "optB88-vdW": [0.47, 0.99, 3.6, 5.3, 6.5], "RPBE": [0.68, 1.21, 1.2, 3.4, 4.9], "bonds_at_the_saddle": "C–C 2.27 Å", "log10_prefactor": 14.0}, {"step": "CHC* + CH* → CHCHC*", "times": "5/3", "rev-vdW-DF2": [-0.64, 0.76, 4.7, 6.1, 7.1], "r²SCAN+rVV10": [-0.58, 0.85, 3.7, 5.3, 6.4], "optB88-vdW": [-0.61, 0.78, 4.5, 6.0, 7.0], "RPBE": [-0.66, 0.73, 5.1, 6.4, 7.4], "bonds_at_the_saddle": "C–C 2.10 Å", "log10_prefactor": 12.8}, {"step": "CHCHC* + CH* → CHCHCHC*", "times": "5/3", "rev-vdW-DF2": [-0.58, 1.09, 0.9, 3.0, 4.5], "r²SCAN+rVV10": [-0.54, 1.25, -0.7, 1.7, 3.3], "optB88-vdW": [-0.54, 1.08, 1.0, 3.1, 4.5], "RPBE": [-0.61, 1.11, 0.7, 2.8, 4.3], "bonds_at_the_saddle": "C–C 2.14 Å", "log10_prefactor": 12.6}, {"step": "2 C* → C2*", "times": "7/6", "note": "Its top isn't a converged saddle, but is held where a learned potential's was.", "rev-vdW-DF2": [-0.84, 0.69, 6.1, 7.3, 8.2], "r²SCAN+rVV10": [-1.05, 0.71, 5.9, 7.2, 8.1], "optB88-vdW": [-0.7, 0.72, 5.8, 7.1, 8.0], "RPBE": [-1.04, 0.58, 7.3, 8.4, 9.1], "log10_prefactor": 13.4}]}, {"dose": "SiH3N(CH3)2", "sum": "SiH3N(CH3)2(g) + 8/3 CHCHCHC* → HN(CH3)2(g) + 5/2 C2H4(g) + 17/6 C2* + Si*", "steps": [{"step": "SiH3N(CH3)2(g) → SiH3N(CH3)2*", "rev-vdW-DF2": [-1.65, 0.0, 5.0, 4.9, 4.9], "r²SCAN+rVV10": [-1.72, 0.0, 5.0, 4.9, 4.9], "optB88-vdW": [-1.6, 0.0, 5.0, 4.9, 4.9], "RPBE": [-0.42, 0.0, 2.9, 2.3, 2.0]}, {"step": "SiH3N(CH3)2* → SiH2N(CH3)2* + H*", "rev-vdW-DF2": [-0.24, 0.08, 13.0, 13.1, 13.1], "r²SCAN+rVV10": [-0.27, 0.11, 12.7, 12.8, 12.9], "optB88-vdW": [-0.2, 0.09, 12.9, 13.0, 13.1], "RPBE": [-0.18, 0.08, 13.0, 13.0, 13.1], "bonds_at_the_saddle": "Si–H 2.01 Å", "log10_prefactor": 13.8}, {"step": "SiH2N(CH3)2* → SiHN(CH3)2* + H*", "rev-vdW-DF2": [0.09, 0.29, 10.6, 11.1, 11.4], "r²SCAN+rVV10": [0.16, 0.34, 10.2, 10.7, 11.1], "optB88-vdW": [0.11, 0.34, 10.2, 10.7, 11.1], "RPBE": [0.14, 0.31, 10.5, 11.0, 11.3], "bonds_at_the_saddle": "Si–H 1.80 Å", "log10_prefactor": 13.7}, {"step": "SiHN(CH3)2* → SiN(CH3)2* + H*", "rev-vdW-DF2": [0.14, 0.51, 8.4, 9.2, 9.8], "r²SCAN+rVV10": [0.21, 0.61, 7.3, 8.3, 9.1], "optB88-vdW": [0.18, 0.56, 7.8, 8.8, 9.5], "RPBE": [0.26, 0.61, 7.3, 8.4, 9.1], "bonds_at_the_saddle": "Si–H 2.04 Å", "log10_prefactor": 13.7}, {"step": "SiN(CH3)2* → N(CH3)2* + Si*", "rev-vdW-DF2": [0.34, 0.83, 5.2, 6.7, 7.7], "r²SCAN+rVV10": [0.32, 0.96, 3.8, 5.5, 6.7], "optB88-vdW": [0.39, 0.84, 5.0, 6.5, 7.6], "RPBE": [0.3, 0.79, 5.6, 7.0, 8.0], "bonds_at_the_saddle": "N–Si 2.71 Å", "log10_prefactor": 13.9}, {"step": "CHCHCHC* → CHCHC* + CH*", "times": "8/3", "rev-vdW-DF2": [0.58, 1.67, -3.8, -0.8, 1.3], "r²SCAN+rVV10": [0.54, 1.78, -5.0, -1.8, 0.5], "optB88-vdW": [0.54, 1.62, -3.3, -0.4, 1.7], "RPBE": [0.61, 1.73, -4.4, -1.3, 0.9], "bonds_at_the_saddle": "C–C 2.14 Å", "log10_prefactor": 13.9}, {"step": "CHCHC* → CHC* + CH*", "times": "8/3", "rev-vdW-DF2": [0.64, 1.4, -0.9, 1.6, 3.3], "r²SCAN+rVV10": [0.58, 1.43, -1.3, 1.3, 3.1], "optB88-vdW": [0.61, 1.38, -0.8, 1.7, 3.4], "RPBE": [0.66, 1.38, -0.8, 1.7, 3.4], "bonds_at_the_saddle": "C–C 2.10 Å", "log10_prefactor": 13.9}, {"step": "CHC* → C2* + H*", "times": "11/2", "rev-vdW-DF2": [0.46, 1.13, 2.4, 4.3, 5.6], "r²SCAN+rVV10": [0.48, 1.2, 1.7, 3.7, 5.1], "optB88-vdW": [0.48, 1.19, 1.8, 3.8, 5.2], "RPBE": [0.57, 1.21, 1.5, 3.5, 5.0], "bonds_at_the_saddle": "C–H 1.52 Å", "log10_prefactor": 14.2}, {"step": "C2* → 2 C*", "times": "8/3", "note": "Its top isn't a converged saddle, but is held where a learned potential's was.", "rev-vdW-DF2": [0.84, 1.54, -2.5, 0.3, 2.2], "r²SCAN+rVV10": [1.05, 1.76, -4.9, -1.7, 0.6], "optB88-vdW": [0.7, 1.42, -1.2, 1.3, 3.1], "RPBE": [1.04, 1.62, -3.4, -0.4, 1.6], "log10_prefactor": 13.8}, {"step": "CH* + C* → CHC*", "times": "16/3", "rev-vdW-DF2": [-0.58, 0.5, 8.0, 8.8, 9.5], "r²SCAN+rVV10": [-0.63, 0.67, 6.1, 7.3, 8.2], "optB88-vdW": [-0.47, 0.52, 7.8, 8.7, 9.3], "RPBE": [-0.68, 0.53, 7.6, 8.5, 9.2], "bonds_at_the_saddle": "C–C 2.27 Å", "log10_prefactor": 13.2}, {"step": "N(CH3)2* + H* → HN(CH3)2*", "rev-vdW-DF2": [-0.31, 0.8, 6.2, 7.7, 8.7], "r²SCAN+rVV10": [-0.38, 0.83, 5.9, 7.4, 8.5], "optB88-vdW": [-0.35, 0.79, 6.3, 7.8, 8.8], "RPBE": [-0.58, 0.6, 8.4, 9.4, 10.2], "bonds_at_the_saddle": "N–H 1.59 Å", "log10_prefactor": 14.7}, {"step": "HN(CH3)2* → HN(CH3)2(g)", "rev-vdW-DF2": [1.41, 1.41, 3.0, 5.3, 7.0], "r²SCAN+rVV10": [1.5, 1.5, 2.0, 4.6, 6.3], "optB88-vdW": [1.47, 1.47, 2.4, 4.9, 6.6], "RPBE": [0.64, 0.64, 11.2, 12.1, 12.8], "log10_prefactor": 17.8}, {"step": "CHC* + H* → C2H2*", "times": "5/2", "rev-vdW-DF2": [-0.61, 0.74, 5.6, 7.0, 7.9], "r²SCAN+rVV10": [-0.65, 0.8, 5.0, 6.4, 7.5], "optB88-vdW": [-0.61, 0.77, 5.3, 6.7, 7.7], "RPBE": [-0.71, 0.69, 6.2, 7.4, 8.3], "bonds_at_the_saddle": "C–H 1.56 Å", "log10_prefactor": 13.5}, {"step": "C2H2* + H* → CH2CH*", "times": "5/2", "rev-vdW-DF2": [-0.01, 0.73, 5.4, 6.8, 7.8], "r²SCAN+rVV10": [0.0, 0.79, 4.9, 6.3, 7.4], "optB88-vdW": [-0.08, 0.76, 5.2, 6.6, 7.6], "RPBE": [-0.19, 0.7, 5.8, 7.1, 8.0], "bonds_at_the_saddle": "C–H 1.52 Å", "log10_prefactor": 13.2}, {"step": "CH2CH* + H* → CH3CH*", "times": "5/2", "rev-vdW-DF2": [-0.4, 0.23, 10.5, 11.0, 11.3], "r²SCAN+rVV10": [-0.44, 0.24, 10.4, 10.8, 11.2], "optB88-vdW": [-0.4, 0.26, 10.2, 10.7, 11.0], "RPBE": [-0.5, 0.18, 11.1, 11.4, 11.6], "bonds_at_the_saddle": "C–H 1.76 Å", "log10_prefactor": 13.0}, {"step": "CH3CH* + H* → C2H5*", "times": "5/2", "rev-vdW-DF2": [0.27, 0.93, 3.4, 5.2, 6.4], "r²SCAN+rVV10": [0.27, 0.95, 3.2, 5.0, 6.2], "optB88-vdW": [0.2, 0.94, 3.2, 5.0, 6.2], "RPBE": [-0.08, 0.86, 4.2, 5.8, 6.9], "bonds_at_the_saddle": "C–H 1.62 Å", "log10_prefactor": 13.3}, {"step": "C2H5* → C2H4* + H*", "times": "5/2", "rev-vdW-DF2": [0.29, 0.63, 7.7, 8.7, 9.4], "r²SCAN+rVV10": [0.32, 0.71, 6.9, 8.0, 8.8], "optB88-vdW": [0.34, 0.65, 7.5, 8.5, 9.2], "RPBE": [0.59, 0.76, 6.4, 7.6, 8.4], "bonds_at_the_saddle": "C–H 1.58 Å", "log10_prefactor": 14.2}, {"step": "C2H4* → C2H4(g)", "times": "5/2", "rev-vdW-DF2": [0.77, 0.77, 8.7, 10.0, 11.0], "r²SCAN+rVV10": [0.85, 0.85, 7.8, 9.3, 10.4], "optB88-vdW": [0.72, 0.72, 9.2, 10.5, 11.4], "RPBE": [0.0, 0.0, 13.0, 13.1, 13.1], "log10_prefactor": 16.8}]}]}, "competing_reactions": {"fastest_steps_of_each_reactant_and_ligand": {"Ti(N(CH3)2)3(Cp)*": [{"step": "Ti(N(CH3)2)3(Cp)* → Ti(cyclo[CCHCHCHCH])(N(CH3)2)3* + H*", "values": "as above"}, {"step": "Ti(N(CH3)2)3(Cp)* → Ti(N(CH3)2)3Cp(g)", "rev-vdW-DF2": [1.19, 1.19, 7.4, 9.5, 10.9], "r²SCAN+rVV10": [1.27, 1.27, 6.5, 8.7, 10.3], "optB88-vdW": [1.34, 1.34, 5.8, 8.1, 9.8], "RPBE": [-0.47, 0.0, 13.0, 13.1, 13.1], "log10_prefactor": 19.9}, {"step": "Ti(N(CH3)2)3(Cp)* → Ti(N(CH3)2)3* + (Cp)*", "rev-vdW-DF2": [-1.64, 0.66, 5.4, 6.6, 7.5], "r²SCAN+rVV10": [-1.59, 0.75, 4.5, 5.9, 6.9], "optB88-vdW": [-1.54, 0.66, 5.4, 6.6, 7.5], "RPBE": [-0.86, 1.24, -0.8, 1.6, 3.2], "bonds_at_the_saddle": "Ti–C 2.48 Å", "log10_prefactor": 12.4}], "SiH3N(CH3)2*": [{"step": "SiH3N(CH3)2* → SiH2N(CH3)2* + H*", "values": "as above"}, {"step": "SiH3N(CH3)2* → N(CH3)2* + SiH3*", "rev-vdW-DF2": [0.11, 0.58, 7.5, 8.5, 9.2], "r²SCAN+rVV10": [0.13, 0.63, 7.0, 8.1, 8.8], "optB88-vdW": [0.16, 0.56, 7.7, 8.6, 9.3], "RPBE": [0.12, 0.58, 7.5, 8.5, 9.2], "bonds_at_the_saddle": "N–Si 2.41 Å", "log10_prefactor": 13.6}, {"step": "SiH3N(CH3)2* → SiH3N(CH3)2(g)", "rev-vdW-DF2": [1.65, 1.65, 1.9, 4.8, 6.9], "r²SCAN+rVV10": [1.72, 1.72, 1.2, 4.2, 6.3], "optB88-vdW": [1.6, 1.6, 2.5, 5.3, 7.2], "RPBE": [0.42, 0.42, 13.0, 13.1, 13.1], "log10_prefactor": 19.3}], "N(CH3)2*": [{"step": "N(CH3)2* → CH3NCH2* + H*", "values": "as above"}], "(Cp)*": [{"step": "(Cp)* → cyclo[CCHCHCHCH]* + H*", "rev-vdW-DF2": [-0.05, 1.41, -0.4, 1.9, 3.5], "r²SCAN+rVV10": [-0.07, 1.51, -1.5, 1.0, 2.7], "optB88-vdW": [0.05, 1.56, -2.0, 0.5, 2.4], "RPBE": [0.29, 1.73, -3.8, -0.9, 1.1], "bonds_at_the_saddle": "C–H 1.61 Å", "log10_prefactor": 14.3}]}, "the_precursor_alone": {"about": "One dose and purge of the precursor on the clean face at 400 °C, in rev-vdW-DF2's simulation.", "gases_given_off_less_taken_up_per_nm2": {"H2(g)": 6.8, "Ti(N(CH3)2)3Cp(g)": -0.64, "HCN(g)": 0.076, "CH3NCH2(g)": 0.024, "HN(CH3)2(g)": 0.015}, "left_on_each_nm2": {"C2*": 2.9, "N*": 1.8, "CHCHCHC*": 0.2, "Si*": 0.14, "CHCHC*": 0.13}, "one_of_its_routes": "4 TiSi(s) + Ti(N(CH3)2)3Cp(g) → Ti5Si4(s) + CHCHCHC* + 10 H2(g) + 7/2 C2* + 3 N*", "steps": [{"step": "Ti(N(CH3)2)3Cp(g) → Ti(N(CH3)2)3(Cp)*", "values": "as above"}, {"step": "Ti(N(CH3)2)3(Cp)* → Ti(cyclo[CCHCHCHCH])(N(CH3)2)3* + H*", "values": "as above"}, {"step": "Ti(cyclo[CCHCHCHCH])(N(CH3)2)3* → Ti(N(CH3)2)3* + cyclo[CCHCHCHCH]*", "values": "as above"}, {"step": "Ti(N(CH3)2)3* → Ti(N(CH3)2)2* + N(CH3)2*", "values": "as above"}, {"step": "Ti(N(CH3)2)2* → Ti(CH3NCH2)(N(CH3)2)* + H*", "values": "as above"}, {"step": "Ti(CH3NCH2)(N(CH3)2)* → Ti(N(CH3)2)* + CH3NCH2*", "values": "as above"}, {"step": "cyclo[CCHCHCHCH]* → CHCHCHCHC*", "values": "as above"}, {"step": "CHCHCHCHC* → CHCHCHC* + CH*", "values": "as above"}, {"step": "Ti(N(CH3)2)* → Ti(CH3NCH2)* + H*", "values": "as above"}, {"step": "Ti(CH3NCH2)* → Ti* + CH3NCH2*", "values": "as above"}, {"step": "N(CH3)2* → CH3NCH2* + H*", "values": "as above"}, {"step": "CH3NCH2* → CH3NCH* + H*", "times": "3", "rev-vdW-DF2": [0.25, 0.74, 6.5, 7.7, 8.5], "r²SCAN+rVV10": [0.25, 0.79, 5.9, 7.2, 8.1], "optB88-vdW": [0.21, 0.77, 6.1, 7.4, 8.2], "RPBE": [0.33, 0.79, 5.9, 7.2, 8.1], "bonds_at_the_saddle": "C–H 1.62 Å", "log10_prefactor": 14.1}, {"step": "CH3NCH* → CH3N* + CH*", "times": "3", "rev-vdW-DF2": [-0.82, 0.83, 5.3, 6.7, 7.8], "r²SCAN+rVV10": [-0.94, 0.84, 5.2, 6.6, 7.7], "optB88-vdW": [-0.85, 0.86, 4.9, 6.4, 7.5], "RPBE": [-0.77, 0.94, 4.1, 5.7, 6.9], "bonds_at_the_saddle": "C–N 1.86 Å", "log10_prefactor": 14.0}, {"step": "CH3N* → CH2N* + H*", "times": "3", "rev-vdW-DF2": [0.53, 0.76, 5.7, 6.9, 7.7], "r²SCAN+rVV10": [0.58, 0.83, 5.0, 6.3, 7.2], "optB88-vdW": [0.56, 0.83, 5.0, 6.3, 7.2], "RPBE": [0.72, 0.91, 4.2, 5.6, 6.7], "bonds_at_the_saddle": "C–H 1.82 Å", "log10_prefactor": 13.6}, {"step": "CH2N* → HCN* + H*", "times": "3", "rev-vdW-DF2": [0.5, 1.3, 0.5, 2.7, 4.2], "r²SCAN+rVV10": [0.51, 1.4, -0.6, 1.8, 3.5], "optB88-vdW": [0.59, 1.4, -0.6, 1.8, 3.4], "RPBE": [0.67, 1.41, -0.7, 1.7, 3.4], "bonds_at_the_saddle": "C–H 1.58 Å", "log10_prefactor": 14.1}, {"step": "HCN* → CH* + N*", "times": "3", "rev-vdW-DF2": [-0.57, 0.91, 4.1, 5.7, 6.8], "r²SCAN+rVV10": [-0.67, 0.95, 3.6, 5.3, 6.5], "optB88-vdW": [-0.67, 0.87, 4.4, 6.0, 7.0], "RPBE": [-0.58, 0.9, 4.1, 5.7, 6.9], "bonds_at_the_saddle": "C–N 1.95 Å", "log10_prefactor": 13.6}, {"step": "Ti* → Ti(s)", "values": "as above"}, {"step": "2 H* → H2*", "times": "10", "rev-vdW-DF2": [0.11, 0.74, 6.3, 7.6, 8.5], "r²SCAN+rVV10": [0.14, 0.79, 5.8, 7.2, 8.2], "optB88-vdW": [0.07, 0.74, 6.3, 7.6, 8.6], "RPBE": [-0.01, 0.69, 6.8, 8.0, 8.9], "bonds_at_the_saddle": "H–H 1.36 Å", "log10_prefactor": 14.1}, {"step": "H2* → H2(g)", "times": "10", "rev-vdW-DF2": [0.38, 0.38, 11.3, 11.9, 12.2], "r²SCAN+rVV10": [0.42, 0.42, 10.9, 11.5, 12.0], "optB88-vdW": [0.36, 0.36, 11.6, 12.1, 12.4], "RPBE": [0.17, 0.17, 13.0, 13.1, 13.1], "log10_prefactor": 15.2}, {"step": "5 TiSi(s) → Ti5Si4(s) + Si*", "times": "4/5", "reaction_energy_eV": {"rev-vdW-DF2": 0.77, "r²SCAN+rVV10": 0.93, "optB88-vdW": 0.72, "RPBE": 0.78}}, {"step": "1/2 Ti(s) + Si* → 1/2 TiSi2(s)", "times": "2", "reaction_energy_eV": {"rev-vdW-DF2": -1.04, "r²SCAN+rVV10": -1.15, "optB88-vdW": -0.98, "RPBE": -1.05}}, {"step": "5/6 TiSi2(s) → 1/6 Ti5Si4(s) + Si*", "times": "6/5", "reaction_energy_eV": {"rev-vdW-DF2": 0.4, "r²SCAN+rVV10": 0.43, "optB88-vdW": 0.32, "RPBE": 0.41}}, {"step": "CHC* → C2* + H*", "times": "7", "values": "as above"}, {"step": "C2* → 2 C*", "times": "7/2", "values": "as above"}, {"step": "CH* + C* → CHC*", "times": "7", "values": "as above"}]}, "by_thermodynamics": {"about": "Each reactant's most favourable overall reaction by itself or with the film, whatever its rate, among the calculated solids and this network's gases, by rev-vdW-DF2's free energy at 300 °C.", "Ti(N(CH3)2)3Cp": {"reaction": "26 TiSi(s) + Ti(N(CH3)2)3Cp(g) → 13 TiSi2(s) + 11 TiC(s) + 3 TiN(s) + 23/2 H2(g)", "electronic energy, and free energy at 200, 300 and 400 °C with each gas at 1 bar, in eV": {"rev-vdW-DF2": [-9.34, -17.86, -19.06, -20.28], "r²SCAN+rVV10": [-8.44, -16.96, -18.16, -19.38], "optB88-vdW": [-9.02, -17.53, -18.74, -19.95], "RPBE": [-3.68, -12.2, -13.4, -14.62]}, "agreement": "The functionals agree on the sign at 300 °C, where they differ by up to 5.66 eV, or 33% of its mean size."}, "SiH3N(CH3)2": {"reaction": "7 TiSi(s) + SiH3N(CH3)2(g) → 4 TiSi2(s) + 2 TiC(s) + TiN(s) + 9/2 H2(g)", "electronic energy, and free energy at 200, 300 and 400 °C with each gas at 1 bar, in eV": {"rev-vdW-DF2": [-2.38, -4.92, -5.29, -5.67], "r²SCAN+rVV10": [-2.02, -4.55, -4.92, -5.3], "optB88-vdW": [-2.13, -4.67, -5.04, -5.42], "RPBE": [-0.84, -3.38, -3.75, -4.13]}, "agreement": "The functionals agree on the sign at 300 °C, where they differ by up to 1.54 eV, or 32% of its mean size."}}, "decomposition_in_the_gas": {"method": "Single points in Gaussian bases in our DFT code, on PBE0-D3(BJ) structures, for the single steps that a search with the learned potential OrbMol-v2 found likeliest. Saddles have transition-state theory's rates, and bonds that break without one a ceiling, from rejoining at every collision. The rates are for 10 Pa of the vapour in 100 Pa of N2, and are forward ones alone, so less is lost where the products rejoin. Surfaces, chains and routes of several steps aren't counted, and can be far faster. Against 5 measured rates of silanes' and aluminium alkyls' eliminations at high pressure, the rates were off by a mean factor of 18.1 in ωB97M-V, 19.8 in PBE0-D3(BJ) and 86.0 in r²SCAN-D4. As free-energy barriers, in ωB97M-V, 8 differences between them of over 0.2 eV (0.68 on average) were 29% off, and 100% had the right sign. So ωB97M-V missed our pass mark (tenfold, with differences under 50% off and 85% right in sign). No transition metal's rate was checked, nor the slowing at low pressure. These rates aren't in the simulation.", "Ti(N(CH3)2)3Cp": {"fastest_at_400_°C": "Ti(N(CH3)2)3Cp → Ti(CH3NCH2)(N(CH3)2)Cp + HN(CH3)2", "log10 of the calculated channels' forward rate per second at 200, 300 and 400 °C": {"ωB97M-V": [-1.6, 0.9, 2.6], "PBE0-D3(BJ)": [-0.1, 2.1, 3.7], "r²SCAN-D4": [-0.2, 2.0, 3.6], "ωB97M(2)": [-1.1, 1.2, 2.9], "CCSD(T)": [-1.4, 1.0, 2.8]}}, "SiH3N(CH3)2": {"fastest_at_400_°C": "SiH3N(CH3)2 → SiHN(CH3)2 + H2", "log10 of the calculated channels' forward rate per second at 200, 300 and 400 °C": {"ωB97M-V": [-14.8, -9.8, -6.3], "PBE0-D3(BJ)": [-13.4, -8.7, -5.3], "r²SCAN-D4": [-12.9, -8.3, -4.9], "ωB97M(2)": [-15.8, -10.6, -7.0], "CCSD(T)": [-15.0, -10.0, -6.5]}}}}, "simulated_growth": {"about": "Simulated every 25 °C. Growth is the metal's atoms a nm² in the last cycle, and counts from 0.15. It's unlimited, as in chemical vapour deposition, if it's over 30 or if a dose of the precursor by itself still deposits over a quarter as much after 200 to 1,900 s of it, on the shared steps, which lack any traps or routes that this cycle's add. That deposit may then still be changing, by tenfold or more. What one reactant deposits otherwise is named at about that share, and etching is a net loss of the metal. Such rates assume an endless supply of gas. Self-limited growth needn't be saturated, since the cycle may clear the residues that stop a reactant by itself. A window is where growth is self-limited, the metal's share of the deposit is within 9 at.% of the film's, the precursor doesn't go on depositing with its residues, and no foreign solid is named. One is named only if it's favoured at the end of every dose (in unlimited growth, of the precursor's), among the elements and the incomplete set of compounds, nearly all binary, that were calculated. The face also has to hold over one atom a nm² of each of its foreign elements, even if only in whole ligands, so a solid may be favoured within a window too. Of several, the one that gains most for each of its atoms is named, though another may be more stable. All four functionals put every checked deposition from a halide, a carbonyl or RuO4 too far uphill, by about half of its enthalpy's mean size, so a lack of growth, or etching, may be false even where they agree.", "doubt": "The precursor's carbon has no sink in the model's main runs, so any that stays shuts the face, and limits the growth by assumption. A lack of deposition by the precursor alone, or a window's upper end, is therefore no sign that it's stable. In the other limit, if its carbon can also become graphite with no barrier, which may be too easy, the precursor alone first goes on depositing at 400 °C in rev-vdW-DF2. Only bare C atoms and chains become graphite, so any other fragments can jam the face, and delay that by over 100 K.", "rev-vdW-DF2": {"outcomes": {"50 to 75 °C": "no growth of TiSi, with solid Si3N4 favoured", "100 °C": "no growth of TiSi, with solid SiC favoured", "125 to 150 °C": "no growth of TiSi, with solid Si3N4 favoured", "175 °C": "no growth of TiSi, with solid SiC favoured", "200 to 300 °C": "no growth of TiSi, with solid Si3N4 favoured", "325 °C": "no growth of TiSi, with solid C favoured", "350 °C": "no growth of TiSi, with solid Si3N4 favoured", "375 to 500 °C": "no growth of TiSi, with solid C favoured", "525 to 650 °C": "no growth of TiSi, with solid SiC favoured"}, "°C": [100, 150, 200, 250, 300, 350, 400], "Ti in a cycle": [0, 0, 0, 0, 0, 0, 0], "Si in a cycle": [0, 0, 0, 0, 0, 0, 0], "Ti from the precursor alone, with no sink for its carbon": [0, 0, 0.0082, 0, 0, 0, 0], "Ti from the precursor alone, if its residues can form solids, and its carbon graphite, with no barrier": [0, 0, 0.012, 0.024, 0.072, 0.084, 0.17], "still_changing_in_the_last_cycle": "175 °C", "C left in broken ligands by its first dose": [7.8, 9.0, 8.7, 9.1, 7.9, 7.9, 6.9], "at_400_°C_where_the_cycles_give_no_growth": {"left_on_each_nm2": {"Si*": 14, "C2*": 4.1}}}, "r²SCAN+rVV10": {"outcomes": {"50 to 125 °C": "no growth of TiSi, with solid SiC favoured", "150 to 175 °C": "no growth of TiSi, with solid Si3N4 favoured", "200 °C": "no growth of TiSi, with solid SiC favoured", "225 to 375 °C": "no growth of TiSi, with solid Si3N4 favoured", "400 to 650 °C": "no growth of TiSi, with solid SiC favoured"}, "°C": [100, 150, 200, 250, 300, 350, 400], "Ti in a cycle": [0, 0, 0, 0, 0, 0, 0], "Si in a cycle": [0, 0, 0, 0, 0, 0, 0], "Ti from the precursor alone, with no sink for its carbon": [0, 0, 0.015, 0, 0, 0, 0], "Ti from the precursor alone, if its residues can form solids, and its carbon graphite, with no barrier": [0, 0, 0.015, 0.0086, 0.024, 0.023, 0.019], "still_changing_in_the_last_cycle": "200 °C", "C left in broken ligands by its first dose": [6.7, 7.0, 8.7, 7.8, 8.0, 7.8, 7.2], "at_400_°C_where_the_cycles_give_no_growth": {"left_on_each_nm2": {"Si*": 14, "C2*": 3.9, "N*": 0.3, "CHCHCHC*": 0.14}, "most_limiting_step": "Ti(N(CH3)2)3(Cp)* → Ti(cyclo[CCHCHCHCH])(N(CH3)2)3* + H*, in the dose and purge of Ti(N(CH3)2)3Cp. Its barrier on the bare face is 0.65 eV. Made ten times faster both ways, it raises the growth a few cycles later from 7.5e-06 to 7.3e-05, the most of 35 tried that pile up no residue. Over the last 20 of 200 more cycles the mean growth is 9.1e-05 with that haste, and 3.1e-05 without."}}, "optB88-vdW": {"outcomes": {"50 to 100 °C": "no growth of TiSi, with solid SiC favoured", "125 to 150 °C": "no growth of TiSi, with solid Si3N4 favoured", "175 to 225 °C": "no growth of TiSi, with solid SiC favoured", "250 to 325 °C": "no growth of TiSi, with solid Si3N4 favoured", "350 °C": "no growth of TiSi, with solid C favoured", "375 to 650 °C": "no growth of TiSi, with solid SiC favoured"}, "°C": [100, 150, 200, 250, 300, 350, 400], "Ti in a cycle": [0, 0, 0, 0, 0, 0, 0], "Si in a cycle": [0, 0, 0, 0, 0, 0, 0], "Ti from the precursor alone, with no sink for its carbon": [0, 0, 0.028, 0, 0, 0, 0], "Ti from the precursor alone, if its residues can form solids, and its carbon graphite, with no barrier": [0, 0, 0.029, 0.019, 0.58, 0.49, 0.94], "C left in broken ligands by its first dose": [7.9, 8.8, 8.8, 8.9, 9.4, 9.0, 7.4], "at_400_°C_where_the_cycles_give_no_growth": {"left_on_each_nm2": {"Si*": 14, "C2*": 4.1}, "most_limiting_step": "Ti(N(CH3)2)3(Cp)* → Ti(cyclo[CCHCHCHCH])(N(CH3)2)3* + H*, in the dose and purge of Ti(N(CH3)2)3Cp. Its barrier on the bare face is 0.58 eV. Made ten times faster both ways, it raises the growth a few cycles later from 0.00035 to 0.0027, the most of 29 tried that pile up no residue. Over the last 20 of 200 more cycles the mean growth is 0.0025 with that haste, and 0.00034 without."}}, "RPBE": {"outcomes": {"50 to 650 °C": "no growth of TiSi"}, "°C": [100, 150, 200, 250, 300, 350, 400], "Ti in a cycle": [0, 0, 0, 0, 0, 0, 0], "Si in a cycle": [0, 0, 0, 0, 0, 0, 0], "Ti from the precursor alone, with no sink for its carbon": [0, 0, 0, 0, 0, 0, 0], "Ti from the precursor alone, if its residues can form solids, and its carbon graphite, with no barrier": [0, 0, 0, 0, 0, 0, 0], "C left in broken ligands by its first dose": [0, 0, 0, 0, 0, 0, 0], "at_400_°C_where_the_cycles_give_no_growth": {"left_on_each_nm2": {"Si*": 14}}}, "rev-vdW-DF2, if every adsorbate crowds every other": {"50 °C": "no growth of TiSi", "75 °C": "no growth of TiSi, with solid SiC favoured", "100 to 200 °C": "no growth of TiSi", "225 to 250 °C": "no growth of TiSi, with solid SiC favoured", "275 to 300 °C": "no growth of TiSi, with solid Si3N4 favoured", "325 to 375 °C": "no growth of TiSi, with solid C favoured", "400 °C": "no growth of TiSi, with solid Si3N4 favoured", "425 to 650 °C": "no growth of TiSi"}}, "one_simulated_cycle": {"about": "Cycle 100 of rev-vdW-DF2's simulation at 400 °C, on each nm². Only the largest amounts are given.", "doses": [{"dose": "Ti(N(CH3)2)3Cp", "gases_given_off_less_taken_up": {}, "left_after_its_purge": {"Si*": 14, "C2*": 4.1}, "change_in_solids": {}}, {"dose": "SiH3N(CH3)2", "gases_given_off_less_taken_up": {}, "left_after_its_purge": {"Si*": 14, "C2*": 4.1}, "change_in_solids": {}}]}, "simulated_window_up_to_400_°C": {"rev-vdW-DF2": "none", "r²SCAN+rVV10": "none", "optB88-vdW": "none", "RPBE": "none", "agreement": "No functional has one.", "rev-vdW-DF2, if every adsorbate crowds every other": "none"}}